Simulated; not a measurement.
{"material": "amorphous In₈Se₆₁S₃₁", "nominal_atomic_percent": {"In": 8.0, "S": 31.0, "Se": 61.0}, "how_its_cells_were_made": "A learned potential (a NEP) cooled 6 melts of about 100 atoms (starting temperature 1200 K) at 0.7 K/ps, under 0.3 GPa, and another, PET-MAD, annealed them. VASP, in r²SCAN+rVV10 without spin, then relaxed each glass's atoms and volume at 0 K. The melts were cooled under a load, which was chosen to bring six trial glasses near their measured densities. So fast a quench leaves more disorder than a real glass has, and the composition may really crystallise or unmix.", "cell": "Number 3 of 6. One cell's values scatter about the glass's.", "atoms_in_the_cell": {"In": 8, "S": 31, "Se": 61}, "structure": {"method": "A learned potential's quench, last relaxed in r²SCAN+rVV10 by our DFT code.", "cubic_cell_side_angstrom": 14.262, "positions_angstrom": {"In": [[12.65, 13.24, 3.24], [13.93, 3.33, 3.27], [1.31, 11.14, 2.52], [1.76, 0.43, 1.86], [4.49, 2.55, 0.93], [1.58, 13.54, 5.25], [4.9, 12.78, 0.42], [5.31, 0.41, 3.82]], "S": [[11.63, 0.55, 1.44], [1.31, 3.74, 6.52], [0.02, 0.94, 4.02], [10.26, 2.91, 3.56], [5.14, 4.99, 3.43], [10.02, 0.04, 11.59], [6.95, 2.76, 1.1], [0.34, 12.72, 8.66], [3.62, 10.94, 7.86], [7.23, 2.31, 4.12], [7.95, 12.43, 12.58], [9.15, 5.62, 8.57], [5.92, 1.19, 9.15], [10.49, 7.79, 10.8], [8.23, 8.09, 13.59], [2.49, 8.51, 12.54], [9.99, 10.88, 6.8], [3.48, 0.51, 14.08], [6.68, 12.03, 9.26], [6.24, 6.51, 4.24], [14.19, 0.24, 7.81], [12.45, 8.45, 5.53], [8.74, 7.01, 7.13], [11.62, 4.04, 2.57], [0.89, 9.54, 13.34], [3.02, 12.92, 3.27], [0.4, 6.93, 10.2], [0.12, 10.76, 11.9], [10.93, 11.47, 9.97], [7.14, 10.03, 2.16], [5.87, 5.52, 9.94]], "Se": [[13.51, 6.05, 0.73], [1.67, 6.54, 11.96], [11.02, 12.52, 7.84], [0.04, 12.84, 0.97], [5.21, 10.42, 9.3], [8.15, 11.84, 6.11], [4.02, 4.48, 9.52], [10.8, 11.22, 2.7], [3.47, 2.19, 3.31], [14.04, 4.36, 7.96], [9.57, 6.28, 5.2], [9.23, 12.24, 0.16], [5.21, 13.67, 6.19], [11.39, 6.46, 14.14], [11.14, 6.16, 9.34], [8.2, 8.17, 1.5], [13.73, 7.37, 2.7], [12.46, 1.21, 8.98], [12.19, 2.98, 7.49], [3.64, 2.89, 11.34], [1.11, 12.76, 12.11], [10.63, 3.57, 11.25], [14.17, 11.58, 4.81], [10.7, 10.71, 13.43], [8.81, 1.44, 7.18], [12.75, 9.06, 7.65], [7.97, 2.06, 9.32], [1.68, 7.33, 8.42], [11.81, 12.95, 11.25], [3.21, 0.4, 6.91], [11.04, 14.01, 5.33], [14.25, 3.6, 11.78], [3.55, 5.89, 2.11], [3.92, 4.96, 14.23], [4.2, 10.44, 5.78], [3.41, 8.2, 5.57], [0.95, 5.04, 4.75], [1.02, 2.93, 0.99], [3.68, 10.43, 0.82], [10.9, 1.7, 12.71], [11.9, 6.32, 5.53], [5.04, 9.6, 2.59], [12.05, 7.88, 12.28], [6.11, 11.27, 12.9], [7.01, 3.16, 11.96], [1.45, 8.56, 2.26], [1.55, 2.2, 10.67], [5.83, 13.73, 10.49], [9.12, 13.14, 4.33], [7.39, 3.0, 6.12], [9.71, 1.28, 2.09], [6.27, 6.78, 13.41], [5.25, 6.92, 6.2], [2.14, 12.91, 10.0], [13.62, 2.35, 13.64], [5.46, 7.29, 11.3], [7.27, 1.48, 13.6], [8.82, 4.62, 12.34], [11.83, 9.91, 1.07], [6.72, 13.41, 2.09], [0.76, 9.44, 7.87]]}}, "density": {"method": "The volume that VASP's r²SCAN+rVV10 gave after the learned potential's quench.", "known_error": "It was about 4% under the measured density in 32 chalcogenide glasses and films.", "g_per_cm3": 3.85}, "thermal_conductivity": {"method": "Calculated by the harmonic theory of Allen and Feldman, in r²SCAN+rVV10 without spin, by our plane-wave PAW DFT code. That relaxed the cell's atoms again at its volume, to 0.003 eV/Å, and found its force constants by perturbation theory, at 300 eV and Γ. They were interpolated to 4×4×4 wavevectors. The long-ranged forces of the Born charges are left out in this cell, where the filled and empty levels at that k-point, which may be a defect's, lie within 0.5 eV, and the levels there are smeared by 0.05 eV. A mode's diffusivity sums its couplings to the others by the heat flux, and we gave that sum's delta function a Gaussian's standard deviation of 0.4 meV, which is four spacings of the lower half of the modes. The modes have Bose–Einstein statistics, and the structure is frozen at every temperature. Anharmonicity, the long free paths of sound waves, any electrons' heat and a film's interfaces are left out.", "known_error": "It usually reads low, and it failed its check on changes. For about 35 chalcogenide glasses and films at room temperature, it gave a median of about 0.75 of the measured value, and 0.6 to 1.15 for eight in ten. Most bulk selenides read about 0.7, as did Ge₂Sb₂Te₅, the best-measured film, while one laboratory's films and two Te-rich glasses mostly read high. It followed the changes among bulk Ge–Ga–Se glasses, but among like tellurides it did worse than assuming none. Other temperatures are unchecked, and many such glasses soften or crystallise below 600 K.", "at_300_k_w_per_m_k": 0.132, "along_x_y_and_z_at_300_k_w_per_m_k": [0.137, 0.121, 0.138], "by_temperature_w_per_m_k": {"100 K": 0.123, "150 K": 0.128, "200 K": 0.13, "250 K": 0.131, "300 K": 0.132, "400 K": 0.132, "500 K": 0.133, "600 K": 0.133}}, "run_times": ["r²SCAN+rVV10 relaxation, perturbation theory and Allen–Feldman sums in our DFT code (100 atoms): 847 s on 16 vCPUs (AMD EPYC)."]}